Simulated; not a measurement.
{"formula": "MnPd4Sb", "space_group": "C2/m", "property": "orbital make-up of the electronic states", "method": {"name": "r²SCAN, with Löwdin's projections of the states", "program": "our DFT code", "known_error": "In our tests on 61 crystals, our DFT code and VASP agreed within 0.05 eV on a centre and 1 point on a share nine times in ten, but another choice of orbitals often changes a share by 10 to 60% of itself, and typically moves a centre by 0.1 eV, or by 0.3 for an early metal's d and 0.7 for a metal's p."}, "notes": ["Our DFT code projects the states on free atoms' orbitals, made orthogonal by Löwdin's method, and our own script averages over energy, so counts and shares are approximate.", "A shell's centre is the mean energy of the middle 80% of its filled states, over all its element's atoms, and its marks are the means around their 10% and 90% points. Its count includes its share of the bonds, so a formally empty shell has one too.", "Energies are from the Fermi level, and states are counted down to −12 eV, or −17 for Sb 5s and Sb 5p. A shell may have gaps between its marks, so its centre is a mean and needn't be a level. Weight in a distant band can pull a mark far out, and the centre too.", "Densities of states are of both spins, and are converged to about 5%, except beside narrow peaks and in dips. Those at the Fermi level are averaged over about 0.1 eV, so beside a steep edge they take in its tail.", "The rest of the states lies in shells that aren't named, such as most elements' outer s, or in no orbital, as between the atoms. Most metals' empty p shells aren't projected on, so their neighbours' counts and shares take in part of that weight.", "These states are calculated without spin–orbit coupling, which would split Sb 5p.", "The remaining notes are on the crystal's structure and ground state.", "r²SCAN can give a metal moments that are too large, or that the real one lacks, and can choose the wrong order."], "caution": "The crystal's structure or ground state is in some doubt; see the notes after the results.", "values": {"filled_shells": {"Mn 3d": {"electrons_per_atom": 5.4, "centre_eV": -3.22, "lower_mark_eV": -4.8, "upper_mark_eV": -1.4}, "Pd 4d": {"electrons_per_atom": 9.4, "centre_eV": -2.92, "lower_mark_eV": -4.9, "upper_mark_eV": -1.1}, "Sb 5s": {"electrons_per_atom": 1.6, "centre_eV": -10.19, "lower_mark_eV": -11.5, "upper_mark_eV": -2.3}, "Sb 5p": {"electrons_per_atom": 3.3, "centre_eV": -4.61, "lower_mark_eV": -6.4, "upper_mark_eV": -0.9}}, "states_at_the_fermi_level_per_eV_per_atom": 0.44, "mean_states_per_eV_per_atom_in_ranges_from_the_fermi_level": {"−1.5 to 0 eV": 1.0, "−0.3 to 0 eV": 0.45, "0 to 0.3 eV": 0.4, "0 to 1.5 eV": 0.4}, "shares_at_the_fermi_level_percent": {"Pd 4d": 47, "Sb 5p": 20, "Mn 3d": 9, "Sb 5s": 4, "the rest": 20}, "states_at_the_fermi_level_per_eV_per_atom_of_its_element": {"Mn 3d": 0.25, "Pd 4d": 0.31, "Sb 5s": 0.098, "Sb 5p": 0.52}}, "structure": {"cell": {"a": 9.06, "b": 3.826, "c": 5.795, "beta": 109.06}, "sites": [["Mn", "2a", 0, 0, 0], ["Pd", "4i", 0.3341, 0, 0.1633], ["Pd", "4i", 0.3394, 0, 0.6745], ["Sb", "2c", 0, 0, 0.5]], "relaxed_in": "r²SCAN", "starting_structure": "a calculated one from the Alexandria database"}, "ground_state": {"method": "r²SCAN", "program": "our DFT code", "energy_above_hull_meV_per_atom": 66, "magnetic_order": "ferromagnetic", "kind_of_order_is_decided_in_this_method": false}, "notes_on_the_results": {"notes": ["Within 1.5 eV of the Fermi level the density of states, per eV and atom and averaged over about 0.1 eV, is highest (1.97) at −1.30 eV. Within 1.5 eV of the Fermi level it is lowest (0.37) at +0.40 eV.", "The remaining notes are on the crystal's structure and ground state.", "The magnetic order is undecided, since the lowest states are too close to rank with confidence."]}, "run_times": {"this_property": ["Our DFT code, r²SCAN single point with density of states (6 atoms, 700 k-points, 4,332-point k-mesh for the density of states, spin-polarised): 2.8 min on 16 vCPUs (Intel Xeon)."]}}